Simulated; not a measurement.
{"formula": "Ca2As2O7", "space_group": "C2/m", "property": "quasiparticle band gap", "method": {"name": "G₀W₀ from r²SCAN, without phonons or spin–orbit coupling, but for the values that name the coupling", "program": "dft", "known_error": "In our tests on 25 oxides such as SnO₂, CaO and LaAlO₃, G₀W₀ from r²SCAN missed 12 measured band gaps by 0.4 eV on average, either way, and lay 0.3 above 13 edges of absorption."}, "notes": ["For the gap with spin–orbit coupling, each band edge is moved as the coupling moves it in r²SCAN.", "Excitons absorb light below this gap: by some tens of meV in a covalent semiconductor, by up to several tenths of an eV in an oxide, and by 1 to 4 eV where molecular ions or separate groups, such as NO₂⁻ or VO₄³⁻, hold them.", "The DFT code gives the quasiparticle levels, and our own scripts extrapolate them in plane waves and k-points and interpolate them onto a denser mesh of k-points.", "Coordinates of k are in the reciprocal axes of the conventional cell.", "The remaining notes are on the crystal's structure and ground state.", "A real form can lie above another if it is made at high pressure or temperature. DFT can also misrank two forms, as r²SCAN puts rutile above anatase, and hcp Co above bcc."], "caution": "Some of these results are doubtful; see the notes after them.", "values": {"band_gap_eV": 6.98, "gap_type": "direct, or nearly so", "valence_top_at": "Γ", "conduction_bottom_at": "Γ", "least_direct_gap_eV": 6.98, "numerical_error_eV": 0.07, "quasiparticle_weight_at_valence_top": 0.79, "quasiparticle_weight_at_conduction_bottom": 0.84, "gap_between_the_same_states_in_r²SCAN_eV": 4.48, "gap_between_the_same_states_with_bare_exchange_eV": 14.6, "band_gap_with_spin_orbit_eV": 6.98, "least_direct_gap_with_spin_orbit_eV": 6.98}, "structure": {"cell": {"a": 7.064, "b": 9.321, "c": 4.909, "beta": 101.5}, "sites": [["Ca", "4g", 0, 0.3067, 0], ["As", "4i", 0.226, 0, 0.4092], ["O", "2c", 0, 0, 0.5], ["O", "4i", 0.381, 0, 0.7135], ["O", "8j", 0.2341, 0.1494, 0.2237]], "relaxed_in": "r²SCAN", "starting_structure": "a calculated one from the Materials Project"}, "ground_state": {"method": "r²SCAN", "program": "dft", "energy_above_hull_meV_per_atom": 9, "band_gap_eV": 4.47, "magnetic_order": "none"}, "notes_on_the_results": {"notes": ["Other k-points, in another valley or along a flat band, lie so near an edge in energy that whether the gap is direct is too close to tell. Taken at face value, the valence band is 0.03 eV lower at the zone-boundary point k = (0, 0, 0.5) than at Γ.", "In r²SCAN the valence-band top is at the zone-boundary point k = (0, 0, 0.5), where G₀W₀'s band is too near its own top to tell which is higher.", "On 40 k-points, with the screening and the empty bands cut off at 100 eV, G₀W₀'s gap is an unconverged 6.71 eV. Extrapolating the mesh, from 16 and 40 points, changes that by −0.02 eV. Extrapolating the basis, by runs with harder PAW files and cutoffs of up to 260 eV on a coarser mesh, and by a remainder that is fitted to higher cutoffs in small cells, changes it by +0.29 eV. The numerical error is about ±0.07 eV, mostly from the basis.", "Spin–orbit coupling changes r²SCAN's gap by under 0.02 eV.", "The remaining notes are on the crystal's structure and ground state.", "The crystal lies 9 meV per atom above another structure of this formula, one built by analogy with a form of Ca₂V₂O₇, in space group P-1."]}, "run_times": {"this_property": ["G₀W₀@r²SCAN quasiparticle energies with their ground state, 5 runs (11 atoms): from 8 s (3 k-points, 406 bands, 100 eV screening cutoff) to 33 s (3 k-points, 1,554 bands, 260 eV screening cutoff) on 4 vCPUs (Intel Xeon), summing to 1.7 min.", "G₀W₀@r²SCAN quasiparticle energies with their ground state (11 atoms, 40 k-points, 406 bands, 100 eV screening cutoff): 35 s on 16 vCPUs (Intel Xeon).", "r²SCAN single point with band energies (11 atoms, 60 k-points, bands at 16 k-points): 9 s on 4 vCPUs (Intel Xeon 6975P-C).", "r²SCAN+SOC single point with band energies (11 atoms, 60 k-points, with a search for the band edges over many further k-points): 4 s on one H100 GPU.", "Together these used 17 vCPU-minutes and 4 s of an H100."]}}